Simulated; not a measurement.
{"formula": "Cu2HgSiSeS3", "space_group": "Cm", "property": "band gap under pressure", "method": {"name": "r²SCAN, from cells of slightly less and more volume with the shape and atoms relaxed, at 0 K", "program": "dft", "known_error": "In our tests of r²SCAN on nine mostly stiff crystals without moments, the gap's dE/d ln V was on average 1.0 eV from the measured one and its dE/dP 7 meV per GPa, though a soft crystal's error per GPa can be many times that."}, "notes": ["The slopes leave out spin–orbit coupling, which can change them.", "The remaining notes are on the crystal's structure and ground state.", "r²SCAN puts Cu's and Ag's filled d levels too high, so such a compound's gap is typically 0.6 to 1.1 eV too narrow, and can close."], "structure": {"cell": {"a": 7.843, "b": 7.825, "c": 6.487, "beta": 126.53}, "sites": [["Cu", "4b", 0, 0.2352, 0], ["Hg", "2a", 0.4923, 0, 0.488], ["Si", "2a", 0.9786, 0, 0.4771], ["Se", "2a", 0.3418, 0, 0.7573], ["S", "2a", 0.8973, 0, 0.7409], ["S", "4b", 0.3579, 0.2832, 0.2236]], "relaxed_in": "r²SCAN", "starting_structure": "a calculated one from the Open Quantum Materials Database"}, "values": {"gap_slope_with_pressure_meV_per_GPa": 42.1, "gap_slope_with_log_volume_eV": -3.21, "least_direct_gap_slope_with_log_volume_eV": -3.21, "hydrostatic_bulk_modulus_GPa": 76.1}, "ground_state": {"method": "r²SCAN", "program": "dft", "energy_above_hull_meV_per_atom": 30, "band_gap_eV": 0.59, "band_gap_with_spin_orbit_eV": 0.58, "magnetic_order": "none"}, "notes_on_the_results": {"notes": ["With 2% less and more volume (steps of 0.02 in ln V), and the shape and atoms relaxed, the pressure changes by +1.60 and −1.45 GPa, which is a bulk modulus of 76.1 GPa. Each 1% of volume changes a by 0.28%, b by 0.33% and c by 0.34%, and the angles too.", "The r²SCAN gap changes by +64 meV when squeezed and by −64 meV when stretched, so dE/d ln V is −3.21 eV and dE/dP is 42.1 meV per GPa.", "The gap stays direct, so the least direct gap has nearly the same slope."]}, "run_times": {"this_property": ["r²SCAN relaxation in a fixed cell, 7 runs (8 atoms, 245 k-points): from 11 s (1 step) to 23 s (6 steps) on 16 vCPUs (AMD EPYC), summing to 2.2 min.", "r²SCAN single point with band energies, 3 runs (8 atoms, 128 k-points, bands at 67 k-points): 22 to 23 s each on 4 vCPUs (AMD EPYC), summing to 67 s.", "Together these used 40 vCPU-minutes."]}}